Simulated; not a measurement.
{"formula": "C10H12N4O5", "space_group": "P-1", "property": "electric field gradients and quadrupole couplings", "method": {"name": "r²SCAN+rVV10", "program": "dft", "known_error": "In our tests on 74 crystals, 83 quadrupole couplings of various elements lay typically 10% from the measured ones, and within 25% four times in five, though small ones can be far off."}, "notes": ["The gradients are for atoms at rest. Vzz is the tensor's principal value of largest size. A coupling is the size of eQVzz/h, for the isotope's tabulated quadrupole moment Q (Stone, IAEA, INDC(NDS)-0833, 2021). A site's number counts its element's sites in the structure's order.", "Our tests had no ²H, and no ¹⁴N in a molecule. Where water or a CH₃, NH₃ or NH₄ group turns, a measured coupling is an average, and can be far smaller.", "The remaining notes are on the crystal's structure and ground state.", "In a crystal of molecules, the gap in r²SCAN+rVV10 was typically 35 to 45% narrower than by G₀W₀ in our tests."], "caution": "Some of these results are doubtful; see the notes after them.", "values": {"sites": {"C1": {"Vzz_1e21_V_per_m2": -2.47, "asymmetry": 0.42}, "C2": {"Vzz_1e21_V_per_m2": -2.85, "asymmetry": 0.18}, "C3": {"Vzz_1e21_V_per_m2": -2.55, "asymmetry": 0.25}, "C4": {"Vzz_1e21_V_per_m2": -1.3, "asymmetry": 0.24}, "C5": {"Vzz_1e21_V_per_m2": 3.56, "asymmetry": 0.1}, "C6": {"Vzz_1e21_V_per_m2": -1.47, "asymmetry": 0.05}, "C7": {"Vzz_1e21_V_per_m2": -2.62, "asymmetry": 0.26}, "C8": {"Vzz_1e21_V_per_m2": -1.92, "asymmetry": 0.5}, "C9": {"Vzz_1e21_V_per_m2": 3.55, "asymmetry": 0.11}, "C10": {"Vzz_1e21_V_per_m2": 1.37, "asymmetry": 0.28}, "H1": {"Vzz_1e21_V_per_m2": 2.89, "asymmetry": 0.07, "isotope": "2H", "quadrupole_coupling_size_MHz": 0.2, "highest_NQR_line_MHz": 0.153}, "H2": {"Vzz_1e21_V_per_m2": 2.98, "asymmetry": 0.09, "isotope": "2H", "quadrupole_coupling_size_MHz": 0.206, "highest_NQR_line_MHz": 0.159}, "H3": {"Vzz_1e21_V_per_m2": 1.74, "asymmetry": 0.2, "isotope": "2H", "quadrupole_coupling_size_MHz": 0.12, "highest_NQR_line_MHz": 0.096}, "H4": {"Vzz_1e21_V_per_m2": 2.91, "asymmetry": 0.09, "isotope": "2H", "quadrupole_coupling_size_MHz": 0.201, "highest_NQR_line_MHz": 0.155}, "H5": {"Vzz_1e21_V_per_m2": 2.4, "asymmetry": 0.15, "isotope": "2H", "quadrupole_coupling_size_MHz": 0.166, "highest_NQR_line_MHz": 0.131}, "H6": {"Vzz_1e21_V_per_m2": 1.93, "asymmetry": 0.16, "isotope": "2H", "quadrupole_coupling_size_MHz": 0.133, "highest_NQR_line_MHz": 0.105}, "H7": {"Vzz_1e21_V_per_m2": 3.28, "asymmetry": 0.12, "isotope": "2H", "quadrupole_coupling_size_MHz": 0.227, "highest_NQR_line_MHz": 0.177}, "H8": {"Vzz_1e21_V_per_m2": 3.75, "asymmetry": 0.11, "isotope": "2H", "quadrupole_coupling_size_MHz": 0.259, "highest_NQR_line_MHz": 0.201}, "H9": {"Vzz_1e21_V_per_m2": 2.88, "asymmetry": 0.1, "isotope": "2H", "quadrupole_coupling_size_MHz": 0.199, "highest_NQR_line_MHz": 0.154}, "H10": {"Vzz_1e21_V_per_m2": 2.52, "asymmetry": 0.03, "isotope": "2H", "quadrupole_coupling_size_MHz": 0.174, "highest_NQR_line_MHz": 0.132}, "H11": {"Vzz_1e21_V_per_m2": 2.72, "asymmetry": 0.05, "isotope": "2H", "quadrupole_coupling_size_MHz": 0.188, "highest_NQR_line_MHz": 0.143}, "H12": {"Vzz_1e21_V_per_m2": 2.45, "asymmetry": 0.1, "isotope": "2H", "quadrupole_coupling_size_MHz": 0.17, "highest_NQR_line_MHz": 0.132}, "O1": {"Vzz_1e21_V_per_m2": -11.6, "asymmetry": 0.66, "isotope": "17O", "quadrupole_coupling_size_MHz": 7.16, "highest_NQR_line_MHz": 2.0}, "O2": {"Vzz_1e21_V_per_m2": -12.6, "asymmetry": 0.53, "isotope": "17O", "quadrupole_coupling_size_MHz": 7.81, "highest_NQR_line_MHz": 2.23}, "O3": {"Vzz_1e21_V_per_m2": -12.9, "asymmetry": 0.89, "isotope": "17O", "quadrupole_coupling_size_MHz": 7.96, "highest_NQR_line_MHz": 2.14}, "O4": {"Vzz_1e21_V_per_m2": -12.4, "asymmetry": 0.54, "isotope": "17O", "quadrupole_coupling_size_MHz": 7.69, "highest_NQR_line_MHz": 2.19}, "O5": {"Vzz_1e21_V_per_m2": -12.6, "asymmetry": 0.57, "isotope": "17O", "quadrupole_coupling_size_MHz": 7.8, "highest_NQR_line_MHz": 2.21}, "N1": {"Vzz_1e21_V_per_m2": 3.16, "asymmetry": 0.84, "Vzz_axis": "at 89° to the line to its nearest atom, an H", "isotope": "14N", "quadrupole_coupling_size_MHz": 1.56, "highest_NQR_line_MHz": 1.5}, "N2": {"Vzz_1e21_V_per_m2": 3.25, "asymmetry": 0.51, "Vzz_axis": "at 90° to the line to its nearest atom, an H", "isotope": "14N", "quadrupole_coupling_size_MHz": 1.61, "highest_NQR_line_MHz": 1.41}, "N3": {"Vzz_1e21_V_per_m2": 3.46, "asymmetry": 0.41, "Vzz_axis": "at 83° to the line to its nearest atom, an H", "isotope": "14N", "quadrupole_coupling_size_MHz": 1.71, "highest_NQR_line_MHz": 1.46}, "N4": {"Vzz_1e21_V_per_m2": 3.33, "asymmetry": 0.82, "Vzz_axis": "at 83° to the line to its nearest atom, an H", "isotope": "14N", "quadrupole_coupling_size_MHz": 1.65, "highest_NQR_line_MHz": 1.57}}}, "structure": {"cell": {"a": 7.131, "b": 8.728, "c": 9.603, "alpha": 113.54, "beta": 103.16, "gamma": 91.91}, "sites": [["C", "2i", 0.017, 0.2731, 0.424], ["C", "2i", 0.0163, 0.7838, 0.7351], ["C", "2i", 0.2021, 0.471, 0.8697], ["C", "2i", 0.2181, 0.9427, 0.6878], ["C", "2i", 0.246, 0.8697, 0.2054], ["C", "2i", 0.336, 0.2419, 0.7643], ["C", "2i", 0.3557, 0.5157, 0.8253], ["C", "2i", 0.3831, 0.0653, 0.7079], ["C", "2i", 0.4031, 0.1279, 0.2072], ["C", "2i", 0.4282, 0.9447, 0.1806], ["H", "2i", 0.0517, 0.2557, 0.1934], ["H", "2i", 0.1164, 0.3771, 0.5186], ["H", "2i", 0.0852, 0.2354, 0.8562], ["H", "2i", 0.1004, 0.5459, 0.9242], ["H", "2i", 0.135, 0.8171, 0.444], ["H", "2i", 0.2184, 0.9983, 0.9225], ["H", "2i", 0.3568, 0.4275, 0.3565], ["H", "2i", 0.3665, 0.6132, 0.4755], ["H", "2i", 0.4172, 0.6344, 0.8334], ["H", "2i", 0.409, 0.0302, 0.5918], ["H", "2i", 0.4309, 0.8755, 0.0584], ["H", "2i", 0.448, 0.6279, 0.2889], ["O", "2i", 0.0948, 0.8239, 0.0931], ["O", "2i", 0.2616, 0.8636, 0.3355], ["O", "2i", 0.3042, 0.5334, 0.3677], ["O", "2i", 0.3227, 0.1531, 0.0889], ["O", "2i", 0.4615, 0.2405, 0.3452], ["N", "2i", 0.1091, 0.8284, 0.5498], ["N", "2i", 0.1631, 0.9175, 0.8017], ["N", "2i", 0.193, 0.301, 0.8313], ["N", "2i", 0.4363, 0.3717, 0.7604]], "relaxed_in": "r²SCAN+rVV10", "starting_structure": "a measured one from the Crystallography Open Database"}, "ground_state": {"method": "r²SCAN+rVV10", "program": "dft", "energy_above_hull_meV_per_atom": 159, "magnetic_order": "none"}, "notes_on_the_results": {"notes": ["By Löwdin's projections, N2's p orbital along the axis of Vzz holds 1.18 electrons, and the two across it 1.39 each on average; N3's p orbital along the axis of Vzz holds 1.17 electrons, and the two across it 1.39 each on average; N4's p orbital along the axis of Vzz holds 1.18 electrons, and the two across it 1.39 each on average. These counts move charge from anions to cations, so they compare only between sites with like neighbours, and to about 0.03 electron. In our tests such counts followed large changes of a gradient, but not always those of about 10%.", "Where the asymmetry is near 1, Vzz's sign and axis say little.", "The remaining notes are on the crystal's structure and ground state.", "Its volume ends 5% smaller than in the measured structure from which it began. The calculation leaves out thermal and zero-point expansion."]}, "run_times": {"this_property": ["r²SCAN+rVV10 single point with electric field gradients (62 atoms, 96 k-points): 19 s on 16 vCPUs (AMD EPYC).", "r²SCAN+rVV10 single point (62 atoms, 96 k-points): 47 s on 16 vCPUs (AMD EPYC).", "Together these used 18 vCPU-minutes."]}}